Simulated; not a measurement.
{"formula": "AgP2", "space_group": "C2/m", "property": "plasma frequency and Fermi velocity", "method": {"name": "r²SCAN", "program": "The DFT code and BoltzTraP2 26.3.1", "known_error": "In our tests on 28 metals, its plasma frequencies missed the measured ones by 13% in the median and were mostly too high, most of all in the magnets Fe and FeSn, at 1.7 and 2.6 times the measured."}, "notes": ["BoltzTraP2 interpolated the bands from 1411 irreducible k-points. The sums over the Fermi surface are at 300 K, without spin–orbit coupling. The plasma frequency is Drude's, unscreened. All electrons are taken to have one mean free path λ, which isn't calculated. Correlations that make electrons heavier are left out."], "caution": "Some of these results are doubtful; see the notes after them.", "structure": {"cell": {"a": 13.272, "b": 3.296, "c": 5.027, "beta": 95.62}, "sites": [["Ag", "4i", 0.1727, 0, 0.3491], ["P", "4i", 0.1323, 0, 0.8346], ["P", "4i", 0.4814, 0, 0.2106]], "relaxed_in": "r²SCAN", "starting_structure": "a calculated one from the Alexandria database"}, "values": {"plasma_frequency_eV": 1.08, "rms_fermi_velocity_1e5_m_per_s": 3.95, "resistivity_times_mean_free_path_1e-16_ohm_m2": 173, "lowest_plasma_frequency_eV": 0.9, "highest_plasma_frequency_eV": 1.31, "resistivity_times_mean_free_path_along_best_axis_1e-16_ohm_m2": 124, "resistivity_times_mean_free_path_along_worst_axis_1e-16_ohm_m2": 228}, "ground_state": {"method": "r²SCAN", "program": "dft", "energy_above_hull_meV_per_atom": 84, "magnetic_order": "none"}, "notes_on_the_results": {"notes": ["The plasma frequency is 1.31 eV at 16° from [10−1], 0.98 at 32° from [101] and 0.90 along b, with a root mean square of 1.08. On their own k-mesh, these sums have 0.052 states per eV and atom at the Fermi level.", "The resistivity times λ is 124 × 10⁻¹⁶ Ω m² at 9° from [10−1], 205 at 29° from the normal to the ab plane and 228 along b, with a harmonic mean of 173.", "In this method it has few carriers, whose number rests on a slight overlap of the bands, so these figures are only rough.", "The remaining notes are on the crystal's structure and ground state.", "Another structure of this formula, a measured one (COD 1509504) in space group P2_1/c, lies 83 meV per atom below the crystal."]}, "run_times": {"this_property": ["r²SCAN single point with band energies, 5 runs (6 atoms, 450 k-points): from 10 s (bands at 320 k-points) to 26 s (bands at 1,411 k-points) on 16 vCPUs (Intel Xeon), summing to 71 s.", "BoltzTraP2, band interpolation and Boltzmann transport, 3 runs (6 atoms, 2 bands): from 3 s (205 irreducible k-points) to 7 s (1,411 irreducible k-points) on 4 vCPUs (AMD EPYC), summing to 13 s.", "Together these used 20 vCPU-minutes."]}}